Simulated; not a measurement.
{"material": "amorphous Si₄₆C₂₅N₁₉H₁₀ at 2.580 g/cm³", "nominal_atomic_percent": {"C": 25.0, "H": 10.0, "N": 19.0, "Si": 46.0}, "how_its_cells_were_made": "Learned potentials (NEPs) cooled 6 melts of about 110 atoms (starting temperature 3700 to 4000 K) at 8.2 to 140 K/ps, at the stated density. Of several coolings of each, the amorphous one of lowest energy was annealed by the learned potential PET-MAD. The amorphous ones were 6 from the NEP fitted to PBEsol. VASP, in r²SCAN+rVV10 without spin, then relaxed each glass's atoms at 0 K. Springs hindered gas molecules from forming while it was hot. The density is an input. So fast a quench leaves far more dangling bonds than a real film has, and the composition may really crystallise or unmix.", "cell": "Number 1 of 6. One cell's values scatter about the glass's.", "atoms_in_the_cell": {"C": 27, "H": 11, "N": 21, "Si": 50}, "structure": {"method": "A learned potential's quench, last relaxed in r²SCAN+rVV10 by our DFT code.", "cubic_cell_side_angstrom": 10.939, "positions_angstrom": {"C": [[3.57, 2.71, 9.16], [6.74, 5.53, 8.61], [4.45, 7.64, 7.37], [4.11, 9.99, 5.15], [5.43, 8.2, 10.28], [0.27, 6.17, 4.7], [0.3, 10.25, 7.95], [10.79, 1.03, 1.71], [9.58, 6.69, 1.94], [2.93, 5.1, 6.7], [1.66, 4.68, 9.7], [5.02, 10.88, 8.09], [7.83, 1.53, 1.5], [7.3, 4.64, 0.53], [9.12, 1.5, 4.44], [9.11, 9.72, 2.75], [3.6, 2.0, 5.9], [1.12, 0.12, 4.81], [4.9, 2.81, 1.24], [0.11, 3.1, 3.66], [6.7, 2.14, 9.57], [3.86, 6.13, 1.09], [1.68, 7.37, 9.35], [3.82, 7.01, 4.18], [2.93, 0.87, 2.78], [10.93, 5.6, 7.35], [0.66, 2.48, 6.66]], "H": [[2.85, 9.55, 8.41], [7.82, 0.24, 7.91], [3.26, 3.54, 3.23], [5.66, 4.93, 2.81], [5.36, 4.04, 5.5], [8.33, 3.87, 3.12], [6.86, 5.31, 7.54], [5.69, 5.81, 5.81], [6.62, 6.78, 3.59], [9.51, 3.41, 8.27], [1.9, 8.9, 3.94]], "N": [[7.17, 10.47, 4.68], [9.88, 3.82, 1.01], [6.61, 1.84, 6.41], [9.88, 9.17, 5.58], [6.24, 2.1, 3.98], [1.52, 5.28, 2.68], [9.75, 6.01, 9.94], [6.98, 10.27, 10.39], [0.87, 1.62, 9.73], [4.11, 5.69, 9.39], [9.25, 4.26, 5.71], [1.49, 7.61, 2.06], [3.49, 9.18, 1.41], [5.54, 10.88, 2.48], [1.82, 8.16, 6.34], [9.41, 0.32, 10.03], [1.85, 2.92, 1.04], [4.45, 0.39, 10.88], [8.66, 8.48, 7.95], [10.03, 8.67, 9.93], [1.11, 9.99, 0.02]], "Si": [[1.9, 2.92, 10.22], [6.97, 4.1, 9.68], [0.38, 5.89, 9.13], [6.55, 1.08, 7.94], [0.27, 6.6, 2.81], [5.4, 4.69, 1.37], [4.88, 2.06, 10.42], [8.85, 7.49, 9.44], [9.31, 3.33, 4.25], [5.66, 9.92, 3.99], [2.78, 6.07, 10.41], [2.76, 8.15, 7.94], [6.1, 1.6, 2.34], [1.73, 9.22, 1.51], [7.39, 1.18, 4.98], [8.55, 9.37, 4.44], [3.51, 1.24, 7.8], [7.25, 8.55, 10.78], [3.21, 4.52, 8.53], [0.06, 1.65, 5.0], [0.05, 0.5, 10.85], [1.13, 4.5, 4.14], [5.33, 6.8, 8.89], [2.31, 3.44, 5.9], [3.19, 2.58, 2.08], [5.35, 2.58, 5.43], [1.33, 6.29, 6.25], [8.79, 8.3, 1.73], [4.07, 10.79, 1.6], [5.47, 7.69, 3.31], [9.26, 5.49, 0.61], [8.64, 8.05, 6.26], [4.64, 7.86, 1.05], [9.55, 9.9, 8.77], [5.3, 10.15, 9.86], [5.27, 9.37, 6.74], [10.33, 3.81, 7.09], [7.84, 0.82, 10.61], [3.04, 0.55, 4.74], [0.74, 8.94, 9.65], [9.17, 0.6, 2.57], [1.18, 0.09, 2.82], [9.75, 5.97, 5.9], [4.3, 6.28, 5.97], [0.25, 2.85, 1.81], [0.46, 9.69, 6.13], [8.28, 3.29, 1.32], [2.77, 6.45, 2.57], [1.11, 1.06, 8.06], [2.98, 8.55, 4.86]]}}, "density": {"method": "It's an input.", "g_per_cm3": 2.58}, "pressure": {"method": "The static pressure at that density, in r²SCAN+rVV10 by our DFT code.", "known_error": "It was within 1.5 GPa of VASP's in 19 films. It depends on the quench, and isn't a prediction of a deposited film's stress.", "gpa": -7.8}, "thermal_conductivity": {"method": "Calculated by the harmonic theory of Allen and Feldman, in r²SCAN+rVV10 without spin, by our plane-wave PAW DFT code. That relaxed the cell's atoms again at its volume, to 0.003 eV/Å, and found its force constants by perturbation theory, at 500 eV and the k-point (¼, ¼, ¼). They were interpolated to 4×4×4 wavevectors, with the long-ranged forces of the Born charges. A mode's diffusivity sums its couplings to the others by the heat flux, and we gave that sum's delta function a Gaussian's standard deviation of 1.7 meV, which is four spacings of the lower half of the modes. The modes have Bose–Einstein statistics, and the structure is frozen at every temperature. Anharmonicity, the long free paths of sound waves, any electrons' heat and a film's interfaces are left out.", "known_error": "It failed its check, and can read far too low. For 17 films of silicon nitride, silicon and carbon at room temperature, it gave a median 0.7 of the measured value, and 0.4 to 1.0 for eight in ten. It told them apart no better than one constant does. Hydrogenated silicon came out at a third of the measured value, and a bulk diamond-like carbon at under a tenth. Three carbon films read 0.8 to 1.5 at room temperature, and 0.4 to 0.9 at 100 K.", "cautions": ["Some of these results are doubtful; see the notes after them."], "at_300_k_w_per_m_k": 1.05, "along_x_y_and_z_at_300_k_w_per_m_k": [0.906, 1.1, 1.13], "by_temperature_w_per_m_k": {"100 K": 0.432, "150 K": 0.666, "200 K": 0.835, "250 K": 0.957, "300 K": 1.05, "400 K": 1.16, "500 K": 1.22, "600 K": 1.26}, "notes_on_the_results": {"cautions": ["In this cell, halving or doubling the Gaussian changes the value at 100 K by 20%."]}}, "dielectric_response": {"method": "Perturbation theory in r²SCAN+rVV10 by our DFT code, on a shifted 2×2×2 mesh, with the ions' part from the harmonic modes at Γ. One soft mode can dominate that part in a cell.", "known_error": "These weren't checked against measurements, and defect levels in a quenched cell's gap can inflate them. In 16 cells the electronic constant was a median 7% above that of a method in VASP, and the static one 11%.", "electronic_dielectric_constant": 6.62, "static_dielectric_constant": 11.0, "mean_born_charges_e": {"C": -2.52, "H": -0.53, "N": -2.82, "Si": 2.66}}, "run_times": ["r²SCAN+rVV10 relaxation, perturbation theory with a field and Allen–Feldman sums in our DFT code (109 atoms): 628 s on 16 vCPUs (AMD EPYC)."]}